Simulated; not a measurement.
{"formula": "BaPt2Ge", "space_group": "Pnma", "property": "plasma frequency and Fermi velocity", "method": {"name": "r²SCAN", "program": "The DFT code and BoltzTraP2 26.3.1", "known_error": "In our tests on 28 metals, its plasma frequencies missed the measured ones by 13% in the median and were mostly too high, most of all in the magnets Fe and FeSn, at 1.7 and 2.6 times the measured."}, "notes": ["BoltzTraP2 interpolated the bands from 265 irreducible k-points. The sums over the Fermi surface are at 300 K, without spin–orbit coupling. The plasma frequency is Drude's, unscreened. All electrons are taken to have one mean free path λ, which isn't calculated. Correlations that make electrons heavier are left out."], "structure": {"cell": {"a": 7.441, "b": 4.457, "c": 11.062}, "sites": [["Ba", "4c", 0.1415, 0.25, 0.1242], ["Pt", "4c", 0.1616, 0.25, 0.4244], ["Pt", "4c", 0.1674, 0.25, 0.8002], ["Ge", "4c", 0.4794, 0.25, 0.8828]], "relaxed_in": "r²SCAN", "starting_structure": "a calculated one from the Open Quantum Materials Database"}, "values": {"plasma_frequency_eV": 2.58, "rms_fermi_velocity_1e5_m_per_s": 3.68, "resistivity_times_mean_free_path_1e-16_ohm_m2": 30.0, "lowest_plasma_frequency_eV": 1.82, "highest_plasma_frequency_eV": 3.4, "resistivity_times_mean_free_path_along_best_axis_1e-16_ohm_m2": 17.8, "resistivity_times_mean_free_path_along_worst_axis_1e-16_ohm_m2": 53.7}, "ground_state": {"method": "r²SCAN", "program": "dft", "energy_above_hull_meV_per_atom": 10, "magnetic_order": "none"}, "notes_on_the_results": {"notes": ["The plasma frequency is 3.40 eV along b, 2.27 along c and 1.82 along a, with a root mean square of 2.58. On their own k-mesh, these sums have 0.43 states per eV and atom at the Fermi level.", "The resistivity times λ is 17.8 × 10⁻¹⁶ Ω m² along b, 39.5 along c and 53.7 along a, with a harmonic mean of 30.0."]}, "run_times": {"this_property": ["r²SCAN single point with band energies, 5 runs (16 atoms, 126 k-points): from 17 s (bands at 117 k-points) to 75 s (bands at 320 k-points) on 16 vCPUs (Intel Xeon), summing to 3.5 min.", "BoltzTraP2, band interpolation and Boltzmann transport, 3 runs (16 atoms, 8 bands): from 2 s (48 irreducible k-points) to 4 s (265 irreducible k-points) on 4 vCPUs (Intel Xeon), summing to 8 s.", "Together these used 57 vCPU-minutes."]}}